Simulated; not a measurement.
{"formula": "SrCuMnS3", "space_group": "P2_1/m", "property": "relaxed structure and formation energy", "method": {"name": "r²SCAN", "program": "dft", "known_error": "On magnetic metals in our tests, it missed measured formation enthalpies by 0.08 eV per atom and volumes by 2% on average. Its competing phases and elements may have used any of our builds. Put on one zero, their energies agreed within 0.13 meV per atom in nine of ten, but about one magnetic run in fifty ended in another state."}, "notes": ["A learned potential took the relaxation's first steps, and DFT finished it. No distortion of lower symmetry was looked for, except any that an order of spins or orbitals brings, so the crystal may be unstable against one.", "The hull is built from a list of measured and predicted phases of these elements, in the same method. Most of those were relaxed by a learned potential and then loosely by DFT, which in a few left the potential's cell as it was.", "In our tests the cohesive energies of 22 transition metals missed by 0.4 eV per atom on average, and a compound carries its elements' errors in proportion.", "The states at the Fermi level are averaged over about 0.1 eV.", "A label such as S1 counts that element's sites, in the structure's order.", "Our list of phases has no other structure of this formula, so none was compared.", "Without a U, r²SCAN can turn an insulating sulfide or selenide with moments into a metal, as r²SCAN did GaV₄S₈ in our tests, though most such metals had no gap in HSE06 either.", "r²SCAN can give a metal moments that are too large, or that the real one lacks, and can choose the wrong order."], "caution": "Some of these results are doubtful; see the notes after them.", "values": {"formation_energy_eV_per_atom": -1.234, "energy_above_hull_meV_per_atom": 59, "cohesive_energy_eV_per_atom": 4.2, "band_gap_eV": 0.0, "states_at_fermi_level_per_eV_per_atom": 0.4, "unenhanced_sommerfeld_coefficient_mJ_per_K2_per_mol_of_atoms": 0.94, "density_g_per_cm3": 4.35, "volume_Å3_per_atom": 19.22, "magnetic_order": "ferromagnetic", "kind_of_order_is_decided_in_this_method": false, "net_moment_μB_per_formula_unit": 4.0, "dimensions_of_bonding": 3, "is_polar": false, "nearest_neighbours_Å": {"Cu–S": 2.27, "Mn–S": 2.49, "Sr–S": 2.99}, "neighbours": {"Sr": "8 S at 2.99 to 3.20 Å", "Cu": "4 S (1 at 2.27, 2 at 2.28 and 1 at 2.31 Å) [CuS₄ tetrahedron, angles 106 to 113°]", "Mn": "6 S (2 at 2.49, 2 at 2.50 and 2 at 2.70 Å) [MnS₆ octahedron, angles 85 to 95°]", "S1": "2 Cu at 2.27 and 2.31 Å, 2 Mn at 2.50 Å and 2 Sr at 2.99 and 3.06 Å", "S2": "1 Cu at 2.28 Å, 2 Mn at 2.49 and 2.70 Å and 3 Sr (1 at 3.09, 1 at 3.10 and 1 at 3.20 Å)"}, "shortest_distances_of_other_pairs_Å": {"Cu–Mn": 3.03, "Sr–Cu": 3.34, "Sr–Sr": 3.83, "Cu–Cu": 3.83, "Mn–Mn": 3.83, "Sr–Mn": 3.99}, "lowest_mixture_of_other_formulas": [{"formula": "SrS", "space_group": "Fm-3m", "share_of_atoms": 0.333, "formation_energy_eV_per_atom": -2.464, "structure_is_from": "the Materials Project"}, {"formula": "CuMn2S4", "space_group": "Fd-3m", "share_of_atoms": 0.292, "formation_energy_eV_per_atom": -0.788, "structure_is_by_analogy": true}, {"formula": "Cu3S2", "space_group": "P-42_1m", "share_of_atoms": 0.208, "formation_energy_eV_per_atom": -0.267, "structure_is_by_analogy": true}, {"formula": "MnS", "space_group": "F-43m", "share_of_atoms": 0.167, "formation_energy_eV_per_atom": -1.12, "structure_is_from": "the Materials Project"}], "energy_above_that_mixture_meV_per_atom": 59}, "structure": {"cell": {"a": 3.826, "b": 9.414, "c": 6.635, "beta": 105.19}, "sites": [["Sr", "2e", 0.2686, 0.25, 0.5027], ["Cu", "2e", 0.543, 0.25, 0.065], ["Mn", "2a", 0, 0, 0], ["S", "2e", 0.9489, 0.25, 0.8685], ["S", "4f", 0.342, 0.5497, 0.7364]], "relaxed_in": "r²SCAN", "before_relaxation": {"source": "a calculated one from the Alexandria database", "space_group": "P2_1/m", "cell": {"a": 3.829, "b": 9.387, "c": 6.649, "beta": 105.18}, "sites": [["Sr", "2e", 0.267, 0.25, 0.5002], ["Cu", "2e", 0.5359, 0.25, 0.0637], ["Mn", "2a", 0, 0, 0], ["S", "2e", 0.944, 0.25, 0.8654], ["S", "4f", 0.3414, 0.5473, 0.7388]]}}, "notes_on_the_results": {"notes": ["Through its 8 S, Sr shares faces with 2 Sr, edges with 4 Sr, 3 Cu and 6 Mn, and corners with 4 Cu and 4 Mn. Through its 4 S, Cu shares edges with 3 Sr and 4 Mn, and corners with 4 Sr and 2 Cu (Cu–S–Cu 113°). Through its 6 S, Mn shares edges with 6 Sr, 4 Cu and 2 Mn, and corners with 4 Sr and 2 Mn (Mn–S–Mn 141°).", "The formation energy is relative to fcc Sr (ferromagnetic in r²SCAN, unlike the real metal; the moments lower that metal by about 8 meV per Sr atom), fcc Cu, antiferromagnetic δ-Mn (lower in r²SCAN than its usual form) and orthorhombic S₈.", "The MnS in the mixture lies 45 meV per atom below its usual form, which is in space group Fm-3m (COD 9008675).", "The magnetic order is undecided, since the lowest states are too close to rank with confidence."]}, "run_times": {"relaxation_and_ground_state": ["The learned potential PET-OMat, first guess at the structure, which DFT may not use (12 atoms): 9 s on 4 vCPUs (Intel Xeon).", "r²SCAN single point (12 atoms, 48 k-points, spin-polarised): 16 s on 4 vCPUs (AMD EPYC).", "r²SCAN single point, 23 runs (spin-polarised): from 10 s (12 atoms, 180 k-points, light settings) to 1.9 min (24 atoms, 256 k-points) on 16 vCPUs (AMD EPYC), summing to 13 min.", "r²SCAN relaxation, 5 runs (spin-polarised): from 34 s (12 atoms, 180 k-points, 7 steps) to 3.9 min (48 atoms, 128 k-points, 5 steps) on 16 vCPUs (AMD EPYC), summing to 7.3 min.", "r²SCAN single point with band energies, 2 runs (12 atoms, 512 k-points, spin-polarised): 37 s (bands at 10 k-points) and 42 s (bands at 286 k-points) on 16 vCPUs (AMD EPYC).", "Together these used 5.8 vCPU-hours."]}}